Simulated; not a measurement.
{"formula": "In4Se3", "space_group": "Pnnm", "property": "relaxed structure and ground state", "method": {"name": "vdW-DF-cx", "program": "VASP 6.6.1", "in_general": "The crystal is relaxed with density functional theory in VASP, a plane-wave PAW code, using vdW-DF-cx, a nonlocal van der Waals functional, with spin. DFT starts from a learned potential's guess (PET-MAD or PET-OMat) where that lies near the starting structure, and from the starting structure too where the guess goes far. A few collinear magnetic orders are tried wherever a moment survives, and the relaxation keeps the starting symmetry unless such an order lowers it. All this is at 0 K, for perfectly ordered crystals, without zero-point energy, spin–orbit coupling or a Hubbard U. VASP gives the energies, forces and stresses, and our own optimiser moves the atoms and the cell, with the stress corrected for the finite cutoff."}, "values": {"volume_Å3_per_atom": 27.23, "density_g_per_cm3": 6.06, "formation_energy_eV_per_atom": -0.408, "band_gap_eV": 0.0, "magnetic_order": "none"}, "structure": {"cell": {"a": 12.281, "b": 15.042, "c": 4.128}, "sites": [["In", "4g", 0.0227, 0.1829, 0], ["In", "4g", 0.1016, 0.4229, 0], ["In", "4g", 0.1446, 0.0273, 0], ["In", "4g", 0.1614, 0.7076, 0], ["Se", "4g", 0.3446, 0.4158, 0], ["Se", "4g", 0.3529, 0.0904, 0], ["Se", "4g", 0.3637, 0.7692, 0]], "relaxed_in": "vdW-DF-cx", "starting_structure": "a calculated one from the Materials Project", "before_relaxation": {"space_group": "Pnnm", "cell": {"a": 12.485, "b": 15.579, "c": 4.115}, "sites": [["In", "4g", 0.0263, 0.188, 0], ["In", "4g", 0.1069, 0.4247, 0], ["In", "4g", 0.1439, 0.0361, 0], ["In", "4g", 0.1603, 0.7108, 0], ["Se", "4g", 0.343, 0.4293, 0], ["Se", "4g", 0.3472, 0.0988, 0], ["Se", "4g", 0.3599, 0.7705, 0]]}}, "notes_on_the_results": {"notes": ["Relaxed In₄Se₃: space group Pnnm, 28 atoms in the primitive cell, 27.23 Å³ per atom, 6.06 g/cm³", "Neighbours: In1 has 2 In at 2.78 and 2.80 Å and 4 Se (2 at 2.81 and 2 at 3.35 Å) [InSe₄, all to one side, with angles of 76, 94, 95 and 169°]. In2 has 5 Se (1 at 2.99, 2 at 3.13 and 2 at 3.30 Å) and 1 In at 3.41 Å [2 more Se at 3.69 Å]. In3 and In4 have 3 Se at 2.65 to 2.73 Å and 1 In at 2.78 to 2.80 Å [InSe₃, with angles of 99, 100, 102 and 107°]. Se1 has 5 In (2 at 2.66, 1 at 2.99 and 2 at 3.35 Å, the nearest two 102° apart). Se2 has 5 In (2 at 2.72, 1 at 2.73 and 2 at 3.30 Å). Se3 has 5 In (1 at 2.65, 2 at 2.81 and 2 at 3.13 Å).", "Formation energy: −0.408 eV per atom, from tetragonal In (space group I4/mmm) and trigonal Se (space group P3_121).", "Magnetism: no moments survive from a start with parallel spins.", "Band gap (vdW-DF-cx): none, or under 0.05 eV, as the valence and conduction bands touch or nearly do. They are at most 0.04 eV apart, and the search goes no further. The density of states at the Fermi level, averaged over about 0.1 eV, is under 0.02 per eV per atom."]}, "run_times": {"this_calculation": ["VASP, vdW-DF-cx single point (28 atoms, 8 k-points, spin-polarised, light settings): 3.0 min on 32 vCPUs (Intel Xeon).", "The learned potential PET-OMat, finite-difference Hessian to precondition DFT's relaxation, 2 runs (28 atoms): 9 to 11 s each on 4 vCPUs (AMD EPYC).", "VASP, vdW-DF-cx relaxation, 2 runs (28 atoms): 18 min (24 k-points, 4 steps) and 27 min (12 k-points, 6 steps) on 32 vCPUs (AMD EPYC).", "VASP, vdW-DF-cx single point with band energies (28 atoms, 24 k-points, bands at 298 k-points): 60 min on 32 vCPUs (AMD EPYC).", "Together these used 57 vCPU-hours."]}}